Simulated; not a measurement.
{"formula": "Sr2Mn3O8", "space_group": "C2/m", "property": "effective masses", "method": {"name": "r²SCAN+U without spin–orbit coupling or phonons, as the bare bands' conductivity masses, averaged over each edge's carriers at 300 K", "program": "The DFT code and BoltzTraP2 26.3.1"}, "notes": ["A carrier's mass is the harmonic mean over directions.", "The distance to the next band is the least at one k-point, among the states within 0.1 eV of the edge.", "The masses are averaged over magnetic domains.", "The moments are held in their order, which a real crystal may have lost at 300 K. Another order, even of nearly the same energy, can halve or double a heavy mass.", "These masses can depend strongly on the U, and with the same U two codes differed by a quarter in one of our tests. Real carriers in such a crystal may hop as small polarons, which are left out.", "The remaining notes are on the crystal's structure and ground state.", "In our tests on oxides, the gap in r²SCAN with a U missed measured ones by 0.5 eV on average, and was about as often too wide as too narrow.", "r²SCAN+U can choose the wrong magnetic order, or give one to a crystal that really has none."], "caution": "Some of these results are doubtful; see the notes after them.", "structure": {"cell": {"a": 11.607, "b": 5.912, "c": 5.023, "beta": 109.32}, "sites": [["Sr", "4i", 0.2769, 0, 0.8282], ["Mn", "2a", 0, 0, 0], ["Mn", "4h", 0, 0.2578, 0.5], ["O", "4i", 0.0915, 0, 0.3971], ["O", "4i", 0.4006, 0, 0.5274], ["O", "8j", 0.0928, 0.2198, 0.8845]], "relaxed_in": "r²SCAN+U (U = 1.7 eV on Mn)", "starting_structure": "a calculated one from the Alexandria database"}, "values": {"electron_mass_mₑ": 3.9, "electron_masses_by_direction_mₑ": {"at 4° from c": 2.0, "along b": 7.2, "at 4° from the normal to the bc plane": 8.0}, "electron_density_of_states_mass_mₑ": 6.2, "effective_density_of_conduction_states_at_300_K_per_cm3": 3.9e+20, "distance_to_the_next_conduction_band_of_its_spin_eV": 0.12, "hole_mass_mₑ": 3.8, "hole_masses_by_direction_mₑ": {"at 4° from a": 2.8, "along b": 2.9, "at 4° from the normal to the ab plane": 12}, "hole_density_of_states_mass_mₑ": 5.5, "effective_density_of_valence_states_at_300_K_per_cm3": 3.2e+20, "distance_to_the_next_valence_band_of_its_spin_eV": 0.18}, "ground_state": {"method": "r²SCAN+U", "program": "dft", "energy_above_hull_meV_per_atom": 17, "magnetic_order": "antiferromagnetic"}, "notes_on_the_results": {"notes": ["The magnetic cell is twice as large as the crystal's primitive cell. That folds the bands, so the next band can be the same one, brought from another wavevector."], "on_the_method": {"known_error": "We have no test on magnets or on bands as narrow as its electrons' and holes', whose masses depend strongly on the functional and the U, and whose real carriers often hop as small polarons."}}, "run_times": {"this_property": ["r²SCAN+U single point with band energies, 6 runs (26 atoms, 128 k-points, spin-polarised): from 33 s (bands at 2 k-points) to 2.1 min (bands at 320 k-points) on 16 vCPUs (AMD EPYC), summing to 8.3 min.", "BoltzTraP2, band interpolation and Boltzmann transport (26 atoms, 14 bands, 591 irreducible k-points): 10 s on 4 vCPUs (AMD EPYC).", "Together these used 2.2 vCPU-hours."]}}